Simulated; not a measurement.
{"formula": "SrPd3O6", "space_group": "Cmmm", "property": "orbital make-up of the electronic states", "method": {"name": "r²SCAN, with Löwdin's projections of the states", "program": "our DFT code", "known_error": "In our tests on 61 crystals, our DFT code and VASP agreed within 0.05 eV on a centre and 1 point on a share nine times in ten, but another choice of orbitals often changes a share by 10 to 60% of itself, and typically moves a centre by 0.1 eV, or by 0.3 for an early metal's d and 0.7 for a metal's p."}, "notes": ["Our DFT code projects the states on free atoms' orbitals, made orthogonal by Löwdin's method, and our own script averages over energy, so counts and shares are approximate.", "A shell's centre is the mean energy of the middle 80% of its filled states, over all its element's atoms, and its marks are the means around their 10% and 90% points. Its count includes its share of the bonds, so a formally empty shell has one too.", "What a shell has below the lowest energy that is counted, as in the 2s bands of N, O and F, is left out, so its count can be short.", "Energies are from the Fermi level, and states are counted down to −12 eV. A shell may have gaps between its marks, so its centre is a mean and needn't be a level. Weight in a distant band can pull a mark far out, and the centre too.", "Densities of states are of both spins, and are converged to about 5%, except beside narrow peaks and in dips. Those at the Fermi level are averaged over about 0.1 eV, so beside a steep edge they take in its tail.", "The rest of the states lies in shells that aren't named, such as most elements' outer s, or in no orbital, as between the atoms. Most metals' empty p shells aren't projected on, so their neighbours' counts and shares take in part of that weight.", "The empty d shell of Sr is projected on for the shares, and not for the counts.", "The d shell of Sr is wide enough to take in part of the neighbours' states, so its weight at the Fermi level can be too high."], "caution": "The crystal's structure or ground state is in some doubt; see the notes after the results.", "structure": {"cell": {"a": 7.314, "b": 10.38, "c": 3.192}, "sites": [["Sr", "2a", 0, 0, 0], ["Pd", "2b", 0.5, 0, 0], ["Pd", "4f", 0.25, 0.25, 0.5], ["O", "4j", 0, 0.1751, 0.5], ["O", "8p", 0.201, 0.3695, 0]], "relaxed_in": "r²SCAN", "starting_structure": "a calculated one, made by putting other elements into a structure from the Materials Project or the Crystallography Open Database and relaxing it with the learned potential PET-OMat"}, "values": {"filled_shells": {"Pd 4d": {"electrons_per_atom": 8.1, "centre_eV": -3.68, "lower_mark_eV": -6.7, "upper_mark_eV": -1.1}, "O 2p": {"electrons_per_atom": 4.9, "centre_eV": -3.73, "lower_mark_eV": -6.6, "upper_mark_eV": -1.1}}, "states_at_the_fermi_level_per_eV_per_atom": 0.074, "mean_states_per_eV_per_atom_in_ranges_from_the_fermi_level": {"−1.5 to 0 eV": 0.63, "−0.3 to 0 eV": 0.22, "0 to 0.3 eV": 0.12, "0 to 1.5 eV": 0.32}, "shares_at_the_fermi_level_percent": {"O 2p": 48, "Pd 4d": 45, "Sr 4d": 1, "the rest": 7}, "states_at_the_fermi_level_per_eV_per_atom_of_its_element": {"Sr 4d": 0.006, "Pd 4d": 0.11, "O 2p": 0.058}}, "ground_state": {"method": "r²SCAN", "program": "our DFT code", "energy_above_hull_meV_per_atom": 0, "magnetic_order": "none"}, "notes_on_the_results": {"notes": ["Within 1.5 eV of the Fermi level the density of states, per eV and atom and averaged over about 0.1 eV, is highest (1.19) at −1.45 eV. Within 1.5 eV of the Fermi level it is lowest (0.070) at +0.05 eV.", "The remaining notes are on the crystal's structure and ground state.", "The ground state's bands, in r²SCAN, touch or overlap only slightly, and that functional can close a real gap."]}, "run_times": {"this_property": ["Our DFT code, r²SCAN single point with density of states, 2 runs (10 atoms, 396 k-points, 2,541-point k-mesh for the density of states): 13 to 18 s each on 16 vCPUs (AMD EPYC).", "Of these, the runs added for the analysis of the shells (methods run: r²SCAN) used 3.5 vCPU-minutes.", "Of these, the runs added for the analysis of the Fermi level (methods run: r²SCAN) used 4.8 vCPU-minutes.", "A calculation may also rest on runs that weren't added for it."]}}